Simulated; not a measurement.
{"formula": "Ca2Si3", "space_group": "Cmcm", "property": "Bader charges", "method": {"name": "r²SCAN, with Bader's analysis of the density", "program": "our DFT code", "known_error": "In our tests on over 100 crystals, our DFT code's and VASP's mean charges of an element differed by 0.01 e in the median, and by about 0.3 e at most, in perchlorates, where our DFT code's match a calculation with all the electrons."}, "notes": ["Sites are numbered by element in the order of the structure's list, and are given only where an element's atoms differ by 0.05 e or more.", "A Bader charge is not an oxidation state: in a salt it's usually smaller, and in an alloy it also counts how the atoms share the space.", "Our own script averages the atoms' charges, and gives any maximum of the density on a bond between two like atoms of a non-metal or metalloid to those atoms.", "Electrons between the atoms, as in an electride, count as an atom's unless the density has a maximum there."], "values": {"mean_charges_e": {"Ca": 1.33, "Si": -0.89}, "charges_of_unlike_sites_e": {"Si1": -0.87, "Si2": -0.71, "Si3": -1.09}, "mean_basin_volumes_Å3": {"Ca": 14.6, "Si": 26.6}}, "structure": {"cell": {"a": 4.477, "b": 24.887, "c": 3.907}, "sites": [["Ca", "4c", 0, 0.0722, 0.25], ["Ca", "4c", 0, 0.7976, 0.25], ["Si", "4c", 0, 0.3808, 0.25], ["Si", "4c", 0, 0.4755, 0.25], ["Si", "4c", 0, 0.6738, 0.25]], "relaxed_in": "r²SCAN", "starting_structure": "a calculated one from the Alexandria database"}, "ground_state": {"method": "r²SCAN", "program": "our DFT code", "energy_above_hull_meV_per_atom": 42, "magnetic_order": "none"}, "run_times": {"this_property": ["Our DFT code, r²SCAN single point with Bader charges (10 atoms, 384 k-points): 26 s on 4 vCPUs (AMD EPYC)."]}}